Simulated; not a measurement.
{"formula": "NaBS2O8", "space_group": "P2/c", "property": "doping limits", "method": {"name": "r²SCAN supercells of the charged native defects, at one k-point, corrected for their size, and set against HSE06's band edges", "program": "VASP 6.6.1, with our DFT code for the band edges and the permittivity, and pydefect 0.10.1 for the correction", "known_error": "Where two crystals' limits differed by 0.75 eV or more, the one with the lower value had reached the higher measured carrier density in 26 of 26 p-type pairs, mostly against three oxides, and 36 of 47 n-type ones, and in wide gaps the limits can be too hopeful by 0.7 eV or more."}, "notes": ["A limit is the Fermi level at which the first of these native defects costs nothing, and says nothing of whether a dopant dissolves or is shallow.", "Aligned by the mean electrostatic potential, HSE06's valence-band top lies 0.87 eV below r²SCAN's, and its conduction-band bottom 0.36 eV above r²SCAN's, whose gap is 7.01 eV with the supercell's settings. HSE06 can make a gap this wide too narrow, and both limits too hopeful. In our tests the limits were up to 0.7 eV too hopeful in main-group oxides and nitrides, and the gaps fell shortest in salts, while those of titanates and a tantalate were about right. The chemical potentials are bounded by the crystal's competing phases, calculated in our DFT code with r²SCAN at 0 K, and by O₂ at 1000 K and 1 bar, with free energies from CODATA and the NIST-JANAF tables. Any lower form of its own formula is ignored.", "The remaining notes are on the crystal's structure and ground state.", "The gap in r²SCAN is typically 20 to 30% too narrow, by our tests."], "structure": {"cell": {"a": 5.513, "b": 7.535, "c": 7.77, "beta": 108.78}, "sites": [["Na", "2e", 0, 0.066, 0.25], ["B", "2f", 0.5, 0.5457, 0.25], ["S", "4g", 0.3685, 0.2746, 0.0051], ["O", "4g", 0.1628, 0.1535, 0.9927], ["O", "4g", 0.3224, 0.4422, 0.1038], ["O", "4g", 0.3257, 0.3406, 0.8111], ["O", "4g", 0.3747, 0.2121, 0.4131]], "relaxed_in": "r²SCAN", "starting_structure": "a calculated one from the Materials Project"}, "values": {"host_band_gap_eV": 8.24, "p_type_limit_above_valence_band_eV": null, "n_type_limit_below_conduction_band_eV": null, "growth_for_these_limits": "the best for each doping", "are_only_lower_bounds": true}, "ground_state": {"method": "r²SCAN", "program": "our DFT code", "energy_above_hull_meV_per_atom": 0, "magnetic_order": "none"}, "notes_on_the_results": {"notes": ["The limits are from vacancies of Na, B, S and O; interstitial Na, B, S and O; the antisites O on Na, O on B, O on S, Na on O, B on O, S on O, S on B and B on S. Of the sites of O, only three were calculated. Net charges are in brackets, with any spin. With its electrons paired, each is taken at its usual charges, or, if it has none, at growing charges of both signs, up to one that is too great for it, and beyond 4 only as far as its ions' full charges lead. Unpaired electrons are tried where one of those states has a level for them. A listed state needn't be the defect's stable one anywhere in the gap, and at a high charge may include carriers that the host traps beside it. The supercell has 96 atoms, and its images lie 11.0 Å apart. There, at one mean-value k-point, away from Γ, VASP relaxed 145 defect structures with PBEsol, and then, with r²SCAN, each defect's best at each charge that it held. A relaxation stops, often at its first step in the second functional, once it is predicted to gain under 4 meV more in the first or 8 meV in the second, and that gain is counted. One that runs out of steps may have up to 50 meV left. The size correction (after Kumagai and Oba) uses a static permittivity of 3.4 to 5.9 by axis.", "p-type limit: not settled, since a calculation gave no energy for interstitial S (6+), which might pin first. The structures that did settle put it at 1.10 eV or more, counted from the valence-band top into the gap. With the Fermi level at that value, interstitial Na (+) costs nothing. This is with chemical potentials, counted from the elements at 0 K, of −4.73 eV for Na, −4.98 eV for B, −1.33 eV for S and −1.10 eV for O, in equilibrium with O₂ gas at 1000 K and 1 bar, solid B₂S₂O₉ from the Materials Project and solid NaBS₄O₁₄ from the Materials Project.", "In that growth, with the Fermi level at the valence-band top, the formation energies, in the order in which the donors would pin it, are −1.10 eV for interstitial Na (+), −1.94 eV for the O vacancy (2+), −0.30 eV for Na on O (2+, spin 1/2), −0.33 eV for S on B (3+), −0.23 eV for interstitial B (3+), 0.19 eV for Na on O (+), 0.55 eV for S on B (2+, spin 1/2), 0.28 eV for the O vacancy (+, spin 1/2), 0.86 eV for S on O (2+), 1.83 eV for B on O (3+), 1.30 eV for interstitial B (2+, spin 1/2), 2.38 eV for B on O (2+, spin 1/2), 1.83 eV for S on O (+, spin 1/2), 5.58 eV for O on B (2+, spin 1/2), 5.79 eV for O on S (2+, spin 1), 3.32 eV for O on Na (+), 3.39 eV for B on O (+) and 5.68 eV for O on B (+, spin 1). For Na on O (3+), a lower form of B on O (3+), a lower form of S on O (2+) and S on O (4+) there is only a rough estimate from PBEsol, by which each would pin the Fermi level later. Interstitial Na (+) has 7 O at 2.39 to 2.75 Å.", "n-type limit: not settled, since a calculation gave no energy for the S vacancy (6−), which might pin first. The structures that did settle put it at 3.79 eV or more, counted from the conduction-band bottom into the gap. With the Fermi level at that value, the Na vacancy (−) costs nothing. This is with chemical potentials, counted from the elements at 0 K, of −3.55 eV for Na, −3.76 eV for B, 0.00 eV for S and −1.73 eV for O, in equilibrium with elemental S, solid Na₂S₂O₇ from the Materials Project and solid B₂O₃ from the Materials Project.", "In that growth, with the Fermi level at the conduction-band bottom, the formation energies, in the order in which the acceptors would pin it, are −3.79 eV for the Na vacancy (−), −9.06 eV for the B vacancy (3−), −5.73 eV for interstitial O (2−), −4.90 eV for the B vacancy (2−, spin 1/2), −4.52 eV for O on B (3−), −1.49 eV for interstitial O (−, spin 1/2), −2.93 eV for B on S (2−, spin 1/2), −2.79 eV for O on Na (2−, spin 1/2), −2.54 eV for S on O (2−), −3.55 eV for B on S (3−), −2.35 eV for O on B (2−, spin 1/2), −0.42 eV for S on O (−, spin 1/2), −0.34 eV for Na on O (−), 1.04 eV for O on Na (−), 2.76 eV for B on O (2−, spin 1/2), 4.27 eV for B on O (3−), 3.32 eV for O on S (2−), 2.51 eV for O on B (−), 6.05 eV for B on O (−) and 7.41 eV for O on S (−, spin 1/2). Where a defect costs more at a greater charge, by these energies it never takes that charge with the Fermi level in the gap. For O on Na (3−), a lower form of O on B (3−), O on S (4−), O on S (6−), O on S (8−), O on S (3−), Na on O (3−), Na on O (2−), a lower form of B on O (3−), a lower form of S on O (2−) and S on O (4−) there is only a rough estimate from PBEsol, by which each would pin the Fermi level later. Around the Na vacancy (−), its 6 nearest O (at first 2.32 to 2.53 Å away) move about 0.05 Å outwards.", "O on Na (3+), O on Na (2+), O on B (3+), O on S (4+), B on O (5+), B on O (4+), S on O (6+) and S on O (5+) are left out, since each doesn't hold that charge here, and takes electrons from the valence band or from distant atoms. O on S (3+) and O on B (5−) are left out, since each gave no energy, so a limit may in truth lie deeper in the gap. Whether a defect holds a charge was tested only in PBEsol or r²SCAN, so a state that is left out might be held with the Fermi level between r²SCAN's band edge and HSE06's. One of the runs for each of O on S (2+, spin 1), Na on O (3+), B on O (5+), S on O (4+), S on O (6+), O on Na (3−), O on S (4−), O on S (6−), O on S (8−) and B on O (3−) gave no usable energy, so a cheaper form may have been missed."]}, "run_times": {"this_property": ["Our DFT code, r²SCAN single point (24 atoms, 36 k-points): 21 s on 4 vCPUs (Intel Xeon).", "Our DFT code, HSE06 single point (24 atoms, 20 k-points): 26 s on 16 vCPUs (AMD EPYC).", "Our DFT code, r²SCAN single point with band energies (24 atoms, 72 k-points, bands at 4 k-points): 4 s on 16 vCPUs (AMD EPYC).", "Our DFT code, r²SCAN DFPT Γ-point phonons, permittivity and Born charges with their ground state (24 atoms, 36 k-points, further k-points of its own for the field's response): 44 s on 16 vCPUs (AMD EPYC).", "pydefect, finite-size charge corrections, 167 runs: 2 to 4 s each on 4 vCPUs, summing to 7.2 min.", "Our DFT code, r²SCAN DFPT permittivity and Born charges with their ground state (24 atoms, 36 k-points, further k-points of its own for the field's response): 16 s on 16 vCPUs (AMD EPYC).", "Our DFT code, RPA@r²SCAN dielectric matrix at one q-point with its ground state (24 atoms, 2 k-points, 1,275 empty bands, 150 eV screening cutoff): 33 s on 16 vCPUs (Intel Xeon).", "Our DFT code, DD-RSH-CAM single point (24 atoms, 20 k-points): 68 s on 16 vCPUs (Intel Xeon).", "Its runs, timed or not, include those on the perfect crystal, and any on an element, but not those behind its hull of competing phases."]}}